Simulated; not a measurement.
{"formula": "Bi2Sb2Te3Se3", "space_group": "R3m", "property": "lattice thermal conductivity", "of": {"temperature_K": 600}, "method": {"name": "the phonons' Boltzmann equation with three-phonon, four-phonon and isotope scattering, and wave-like tunnelling between branches, on forces from r²SCAN+rVV10", "program": "The DFT code, phono3py 4.13 and FourPhonon 1.3, with our own scripts for the force constants", "known_error": "In our tests near 300 K, some in PBEsol, crystals that were too anharmonic for this method or had imaginary modes came out at 0.3 to 4 times the measured value."}, "notes": ["Bi and Sb are ordered here on sites with like surroundings, over which a real sample may mix them at random. The conductivity is the ordered model's. Scattering by disorder is left out, so the disordered alloy's may be several times lower, above all where it mixes unlike masses.", "An element's sites are numbered in the order in which the structure lists them.", "Wavevectors q are in the reciprocal axes of the conventional cell.", "The vibrations are calculated without spin–orbit coupling, which can shift them with such heavy atoms.", "The remaining notes are on the crystal's structure and ground state.", "The ground state's two gaps alone don't show whether spin–orbit coupling has inverted the bands.", "Without spin–orbit coupling, the gap in r²SCAN+rVV10 of a compound of Pb, Bi or Po can be far wider than the real one, as it is in PbTe and Bi₂Te₃.", "With spin–orbit coupling a gap in r²SCAN+rVV10 is usually too narrow, unless the bands are inverted, so it needn't be nearer the real one than the gap without."], "caution": "Some of these results are doubtful; see the notes after them.", "structure": {"cell": {"a": 4.212, "c": 60.521}, "sites": [["Bi", "3a", 0, 0, 0], ["Bi", "3a", 0, 0, 0.4959], ["Sb", "3a", 0, 0, 0.1018], ["Sb", "3a", 0, 0, 0.6058], ["Te", "3a", 0, 0, 0.1924], ["Te", "3a", 0, 0, 0.4069], ["Te", "3a", 0, 0, 0.9106], ["Se", "3a", 0, 0, 0.3023], ["Se", "3a", 0, 0, 0.6919], ["Se", "3a", 0, 0, 0.7984]], "relaxed_in": "r²SCAN+rVV10", "starting_structure": "a calculated one from the Materials Project"}, "values": {"conductivity_W_per_m_K": null}, "ground_state": {"method": "r²SCAN+rVV10", "program": "dft", "energy_above_hull_meV_per_atom": 2, "magnetic_order": "none"}, "notes_on_the_results": {"notes": ["The conductivity isn't settled, since at 600 K the calculated widths of its phonons are on average 8.8% of their frequencies, and we trust this perturbation theory only up to 8%. The fitted force constants give no imaginary phonon.", "Much of the heat would pass by tunnelling between modes, which this method overestimates in a crystal of weakly bound layers, chains or molecules. The solution itself came to 0.81 W/(m K), as a mean over directions. That and the figures below may be far off, and count as no values. In our tests, crystals that were too anharmonic mostly came out at 0.4 to 0.9 times their measured conductivities, but CuI at 4 times. The force constants were fitted to the forces in 142 randomly displaced supercells, with Born charges found by perturbation theory with r²SCAN.", "By direction, the solution came to 1.04 W/(m K) in the plane of a and b, and 0.35 along c. The lowest isn't settled, since much of it is tunnelling between modes, which this method overestimates across weakly bound layers or chains.", "The heat capacity is 1.33 MJ/(m³ K). In displacements as large as classical thermal motion's, the cubic forces are 28% of the harmonic ones. The strongest bonds set that figure, which says little of a loosely held atom. Over all the modes, most of which carry little heat, the phonons' widths are on average 8.8% of their frequencies. Four-phonon collisions make 11% of the scattering of those that carry the heat.", "Half of the heat is carried by phonons below 28 cm⁻¹, and nine tenths below 91, in a spectrum that reaches 183. Half is carried by free paths of over 14 nm, in modes that hold 1.1% of the heat capacity. Half is carried by phonons that are faster than 1.4 km/s, and half by those that live longer than 8.9 ps. These medians follow whichever modes still carry the heat, so more scattering can raise them.", "By frequency, in steps of 20 cm⁻¹ from zero, the shares of the heat are 32, 39, 11, 6, 3 and 4%, with 5% above 120. By branch, counted from the lowest at each wavevector, the first 6 carry 20, 16, 12, 6, 16 and 8%, and the other 24 together 22%.", "These are the 8 modes with the largest shares of the heat on this mesh of 1,089 wavevectors, each with its number of equivalent wavevectors, its frequency, speed and lifetime, and their joint share: branch 3 at q = (0, 0, 1/3), ×2, 4 cm⁻¹, 2.3 km/s, 460 ps, 3.1%; branch 5 at q = (0, 1/11, 1/3), ×6, 26 cm⁻¹, 2.8 km/s, 9.9 ps, 2.1%; branch 5 at q = (1/11, 0, 0), ×6, 27 cm⁻¹, 2.8 km/s, 9.0 ps, 2.0%; branch 1 at q = (1/11, 0, 0), ×6, 13 cm⁻¹, 1.9 km/s, 18 ps, 1.9%; branch 1 at q = (1/11, 0, 1/3), ×6, 12 cm⁻¹, 1.8 km/s, 22 ps, 1.9%; branch 5 at q = (0, 1/11, 2/3), ×6, 26 cm⁻¹, 2.8 km/s, 11 ps, 1.9%; branch 5 at q = (1/11, 0, 1/3), ×6, 28 cm⁻¹, 2.7 km/s, 9.0 ps, 1.8%; branch 1 at q = (0, 1/11, 1/3), ×6, 14 cm⁻¹, 1.9 km/s, 16 ps, 1.5%. The modes nearest Γ also stand for the longer waves that the mesh misses, so their shares, and those of the lowest frequencies, depend on the mesh.", "It would be 11% higher without four-phonon scattering, the same with one isotope of each element, and 1% lower by relaxation times, which treat every collision as resisting the flow. Tunnelling between modes gives 28% of it, or 0.22 W/(m K), which is left out of the shares of the heat above. In grains of 100 nm, whose walls scatter every phonon, it is 0.70 W/(m K), or 86% as much. That includes 0.21 W/(m K) of tunnelling, which was calculated again with the walls' scattering added to the modes' widths. Of the heat in those grains, tunnelling aside, half is carried below 28 cm⁻¹ and nine tenths below 104, and the lowest three branches carry 45%. Tunnelling isn't calculated again for the mean values without four-phonon scattering and with one isotope of each element, but is held at 0.22 W/(m K).", "By the fitted force constants, the lowest optical mode at Γ is 16 cm⁻¹, moving the atoms mostly perpendicular to c, with 38% of its kinetic energy on Bi (20% on Bi1 and 17% on Bi2), 25% on Te, 23% on Sb (12% on Sb2 and 11% on Sb1) and 15% on Se; and the lowest mode of the waves that double the cell, at q = (0, 0, 3/2), is 11 cm⁻¹, moving the atoms mostly perpendicular to c, with 35% of its kinetic energy on Bi (22% on Bi2 and 13% on Bi1), 30% on Te (14% on Te2 and 11% on Te1), 20% on Sb (15% on Sb1) and 15% on Se. Under 40 cm⁻¹ the fit can be off by tens of cm⁻¹, and can hide a weak instability. A mode can be low because its atoms are heavy, so these shares needn't show which atom is held most loosely.", "At 600 K its phonons are strongly damped. Heat then also shifts their frequencies, which is left out, and can change the value by a third or more.", "A separate calculation of its harmonic spectrum, by frozen waves, found no imaginary mode at its own wavevectors."]}, "run_times": {"this_property": ["Drawing of randomly displaced supercells: 2 s on 4 vCPUs (AMD EPYC).", "r²SCAN+rVV10 single point, 146 runs: from 17 s (30 atoms, 36 k-points) to 1.7 min (50 atoms, 32 k-points) on 16 vCPUs (AMD EPYC), summing to 1.7 h.", "r²SCAN DFPT permittivity and Born charges with their ground state (10 atoms, 169 k-points, further k-points of its own for the field's response): 7.4 min on 4 vCPUs (Intel Xeon 6975P-C).", "phono3py and FourPhonon, phonon Boltzmann transport with three-phonon scattering and randomly sampled four-phonon processes, after a fit of force constants to given forces (10 atoms, 1,089 three-phonon q-points): 4.9 min on 16 vCPUs (AMD EPYC).", "Together these used 29 vCPU-hours."]}}